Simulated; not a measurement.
{"formula": "Sr4NiO6", "space_group": "R-3c", "property": "surface energy and band edges", "of": {"face": "(1 0 -1 1)", "termination": "half a plane of Ni, with O at 0.39 Å beneath it as cut"}, "method": {"name": "r²SCAN+U (U = 2.4 eV on Ni) on a slab, with HSE06 for the band edges that are marked so", "program": "dft", "known_error": "In our tests on ten faces, ionisation energies were on average 0.4 eV off in HSE06 and 0.8 in r²SCAN, and up to 1.1 and 1.7 too low (MgO), and seven faces' affinities 0.3 and 0.4 eV off on average, and up to 0.9 and 1.2; the surface energy is untested. No slab in those tests had a U."}, "notes": ["The slab has no spin, so any moment that Ni would take up at the face is left out.", "The band edges are the crystal's own, and leave out the face's states in the gap.", "The cut leaves half of one plane on each side, and a face that ends in a whole plane can have very different values.", "The cut breaks 21.7 Sr–O (2.43 to 2.70 Å) and 6.5 Ni–O (1.95 Å) bonds per nm², for the two new faces together.", "With a U, the d or f electrons at a face may have several states, and no other was sought.", "The slab is bare and stoichiometric. A learned potential (PET-OMat) chose its cut and starting positions, from which r²SCAN+U relaxed it, with its middle held. A reconstruction may have been missed.", "The remaining notes are on the crystal's structure and ground state.", "In a compound of low-spin Fe, Co or Ni without moments, the gap in r²SCAN+U can be too wide as well as too narrow."], "caution": "Some of these results are doubtful; see the notes after them.", "structure": {"cell": {"a": 9.574, "c": 11.827}, "sites": [["Sr", "6a", 0, 0, 0.25], ["Sr", "18e", 0.3717, 0, 0.25], ["Ni", "6b", 0, 0, 0], ["O", "36f", 0.0244, 0.1775, 0.4051]], "relaxed_in": "r²SCAN+U (U = 2.4 eV on Ni)", "starting_structure": "a guess, made by putting other elements into another crystal's structure, and relaxing or resizing it with learned potentials", "slab": {"atoms": 132, "thickness_A": 20.4, "surface_cell": {"a": 6.79, "b": 13.58, "gamma": 89.7}}}, "values": {"surface_energy_J_per_m2": 1.37, "ionisation_energy_eV": 5.27, "electron_affinity_eV": 3.5, "ionisation_energy_hse06_eV": 5.73, "electron_affinity_hse06_eV": 2.84, "gap_at_face_eV": 0.13, "filled_surface_states_above_valence_top_eV": 0.25, "empty_surface_states_below_conduction_bottom_eV": 1.39, "tensile_surface_stress_averaged_over_directions_N_per_m": 0.0, "outer_atoms_move_out_from_slab_middle_A": {"Ni": -0.26}}, "ground_state": {"method": "r²SCAN+U", "program": "dft", "energy_above_hull_meV_per_atom": 18, "magnetic_order": "none"}, "notes_on_the_results": {"notes": ["Relaxing moves O atoms by up to 2.1 Å, so the values are of a face that has rearranged, and may no longer end as it was cut.", "The band edges in HSE06 rest on its gap for the crystal, of 2.89 eV. If this gap lies between the filled and the empty d levels of Ni, HSE06 may overstate it, since in pyrite it sets such levels over 1 eV farther apart than GW does (Zhang and Jiang, 2021, Front. Chem. 9, 747972).", "Another cut of this face, which the learned potential puts about as low or lower, wasn't calculated to the end or failed a check."]}, "run_times": {"this_property": ["The learned potential PET-OMat, first guess at the structure, which DFT may not use (22 atoms): 8 s on 4 vCPUs (AMD EPYC).", "The learned potential PET-OMat, screening and relaxations of candidate slabs, 4 runs: from 54 s (at most 128 atoms, 1 face) to 3.9 min (at most 128 atoms, 12 faces) on 16 vCPUs (Intel Xeon), summing to 8.9 min.", "r²SCAN+U relaxation in a fixed cell, 7 runs (cell with vacuum): from 28 s (66 atoms, 6 k-points, 5 steps) to 5.4 min (132 atoms, 18 k-points, 6 steps) on 16 vCPUs (AMD EPYC), summing to 15 min.", "r²SCAN+U single point, 16 runs: from 16 s (66 atoms, 4 k-points, cell with vacuum) to 11 min (110 atoms, 48 k-points, cell with vacuum) on 16 vCPUs (AMD EPYC), summing to 37 min.", "r²SCAN+U single point, 3 runs (22 atoms): from 19 s (36 k-points) to 26 s (45 k-points) on 4 vCPUs (AMD EPYC), summing to 66 s.", "r²SCAN+U single point with band energies, 3 runs (bands at 17 k-points, cell with vacuum): from 89 s (110 atoms, 9 k-points) to 7.0 min (132 atoms, 32 k-points) on 16 vCPUs (AMD EPYC), summing to 11 min.", "r²SCAN+U single point with band energies, 2 runs (22 atoms, bands at 1 k-point): 12 s (3×3×3 k-mesh) and 14 s (32 k-points) on 4 vCPUs (AMD EPYC).", "HSE06 single point with band energies (22 atoms, 32 k-points, bands at 1 k-point): 29 s on 16 vCPUs (AMD EPYC).", "HSE06 single point, 3 runs (cell with vacuum): from 62 s (66 atoms, 4 k-points) to 8.1 min (88 atoms, 6 k-points) on 16 vCPUs (AMD EPYC), summing to 11 min.", "Together these used 22 vCPU-hours.", "These runs were for 6 cuts of its faces together."]}}